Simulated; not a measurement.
{"material": "Au₃Cu on ZnO(10-10)", "family": "contacts to zinc oxide and gallium oxide", "design": {"semiconductor": "ZnO", "face": "(10-10)", "contact": "Au3Cu"}, "name": "Au₃Cu on ZnO(10-10)", "semiconductor": "ZnO", "semiconductor_face": "(10-10)", "contact": "Au3Cu", "contact_structure": "relaxed from COD 1510492", "contact_space_group": "Pm-3m", "spin": "none, so any magnetic order is left out", "terminating_element": null, "segregated_element": null, "method": "Periodic cells of alternating semiconductor and contact, each with two interfaces and its own orientation of the contact, which takes the strain. The learned potential PET-MAD chose each cell's endings and arrangement. Our DFT code then relaxed all but the semiconductor's middle in r²SCAN (PAW, 480 eV). A barrier joins r²SCAN's Fermi level to the bulk's HSE06 band edges through the electrostatic potential in that middle, with spin–orbit coupling in the valence edge. It and the interface energy are means of the cell's two interfaces. The interface energy is against the bulk semiconductor and the strained contact, whose strain energy is the learned potential's, at the chemical potentials given, which are in the middle of any range that is left free, and against the pure element for any added atoms. That with no reservoir has each cell at the potentials that favour it least, of those that the two crystals allow. A relaxation has settled once its forces are under 0.12 eV/Å and the next step promises under 0.03 eV, or once they are under 0.35 eV/Å and two steps have gained under 0.03 eV.", "check_against_measurements": {"summary": "This method failed its comparison with measurements on such contacts. Against published electron barriers of 28 contacts on ZnO and β-Ga₂O₃, it was 0.57 eV off (root mean square), and 0.28 eV too low on average. The difference between two contacts was 0.75 eV off, which is worse than the 0.25 eV of predicting none, as it makes barriers vary with the metal far more than measured ones do. Compounds and interface energies are unchecked. That comparison came before the search was made to favour stoichiometric faces, and a rerun of most of its cases was still worse than predicting none. The calculated gaps of ZnO and β-Ga₂O₃ are only 2.50 and 4.19 eV, against a measured 3.35 (as quoted in Allen's thesis, University of Canterbury, 2008) and 4.88 (as quoted by Mock et al., Physical Review B 96, 245205, 2017), so hole barriers are probably too low. So these values are this method's, and aren't known to be a real contact's.", "properties": {}}, "notes": ["with one cell, the barrier is that of the arrangement found, and another search could give a different one", "every interface is clean and at 0 K; the search lets the outer 3 to 4 Å of each crystal mix, which for a reactive metal can take up most or all of the contact, as that may be only 11 Å thick", "the search is short and can miss the lowest arrangement, and the barriers have no image lowering or band bending", "the k-mesh is shifted to leave out the zone's centre, so states at a band's very edge aren't sampled; a negative barrier means that the Fermi level lies in the band, and its size is rough", "VASP supplied the band edges' small steps from the k-mesh to the true extrema, and the spin–orbit shift", "in choosing the cells, any more or less O than a stoichiometric face has was priced at whichever end of the semiconductor's range of chemical potentials favours it least"], "electron_barrier_eV": 0.59, "hole_barrier_eV": 1.91, "hse06_band_gap_eV": 2.5, "interface_energy_J_per_m2": 1.12, "interface_energy_with_no_reservoir_J_per_m2": 1.13, "values_are": "means over the cells", "cells_without_a_result": 0, "barrier_standard_error_eV": 0.27, "barrier_standard_error_is": "from the 0.27 eV by which such a contact's cells usually scatter", "chemical_potentials_against_the_elements_eV": {"Zn": -1.64, "O": -1.64, "Au": -0.01, "Cu": -0.05}, "cells": [{"contact_face": "(110)", "contact_strains_percent": [6.4, -6.7], "area_angstrom2": 67.7, "formula": "Au37Cu13O64Zn64", "electron_barrier_eV": 0.59, "hole_barrier_eV": 1.91, "interface_energy_J_per_m2": 1.12, "k_mesh": [4, 4, 1], "largest_force_eV_per_angstrom": 0.083, "relaxation_settled": true, "thickest_mixed_layer_angstrom": 0.0, "contact_atoms": 50, "contact_atoms_over_3.6_angstrom_from_the_semiconductors": 30, "structure_from_the_learned_potential": {"lattice_angstrom": [[6.478, 0.0, 0.0], [0.0, 10.451, 0.0], [-2.122, -4.268, 35.014]], "species": ["Cu", "Cu", "Cu", "Au", "Au", "Au", "Au", "Au", "Au", "Au", "Au", "Au", "Au", "Au", "Cu", "Cu", "Zn", "Zn", "Zn", "O", "Zn", "O", "O", "O", "O", "O", "Zn", "O", "Zn", "O", "Zn", "Zn", "Zn", "Zn", "O", "Zn", "O", "Zn", "O", "O", "O", "O", "O", "O", "Zn", "Zn", "Zn", "Zn", "Zn", "O", "Zn", "O", "Zn", "O", "Zn", "O", "Zn", "O", "Zn", "O", "Zn", "O", "Zn", "O", "Zn", "O", "Zn", "O", "Zn", "O", "Zn", "O", "Zn", "O", "Zn", "O", "Zn", "O", "Zn", "O", "Zn", "O", "Zn", "O", "Zn", "O", "Zn", "O", "Zn", "O", "Zn", "O", "Zn", "O", "Zn", "O", "Zn", "O", "Zn", "O", "Zn", "O", "Zn", "O", "Zn", "O", "Zn", "O", "Zn", "O", "Zn", "O", "Zn", "Zn", "Zn", "Zn", "O", "O", "O", "O", "O", "O", "Zn", "O", "O", "Zn", "Zn", "Zn", "Zn", "Zn", "O", "Zn", "O", "Zn", "O", "O", "O", "O", "O", "Zn", "O", "Zn", "Zn", "Zn", "Cu", "Cu", "Au", "Au", "Au", "Au", "Au", "Au", "Au", "Au", "Au", "Au", "Au", "Cu", "Cu", "Cu", "Au", "Au", "Au", "Au", "Au", "Au", "Cu", "Cu", "Cu", "Au", "Au", "Au", "Au", "Au", "Au", "Au", "Au", "Au"], "cartesian_positions_angstrom": [[3.838, 3.311, -14.827], [1.617, 6.744, -14.77], [5.942, 10.296, -14.648], [3.725, 8.458, -14.614], [5.99, 4.919, -14.516], [1.71, 1.787, -14.418], [6.131, 7.862, -13.421], [1.963, 4.531, -13.262], [1.667, 9.654, -13.094], [3.9, 0.652, -12.95], [4.285, 6.01, -12.695], [4.625, 3.296, -12.441], [6.416, 1.163, -12.329], [1.842, 7.035, -12.091], [4.085, 8.593, -12.033], [2.16, 2.327, -11.862], [1.621, 10.416, -10.358], [4.867, 0.088, -10.305], [1.641, 5.179, -10.275], [1.684, 3.233, -10.218], [4.847, 5.22, -10.216], [4.774, 8.559, -10.218], [1.592, 8.47, -10.197], [4.895, 3.284, -10.107], [0.012, 5.867, -9.388], [3.217, 0.633, -9.371], [6.413, 7.86, -9.393], [0.028, 0.619, -9.338], [0.051, 2.598, -9.33], [3.232, 5.862, -9.308], [3.199, 7.844, -9.277], [3.294, 2.604, -9.25], [0.002, 5.229, -7.483], [3.234, 10.448, -7.476], [6.453, 8.447, -7.494], [0.002, 10.423, -7.46], [0.024, 3.248, -7.463], [3.235, 5.218, -7.427], [3.227, 8.474, -7.428], [3.246, 3.244, -7.409], [4.859, 0.629, -6.555], [1.617, 0.622, -6.544], [4.868, 5.854, -6.544], [1.608, 5.86, -6.541], [1.589, 7.842, -6.536], [4.89, 2.612, -6.524], [4.854, 7.837, -6.524], [1.618, 2.602, -6.51], [4.857, 0.01, -4.672], [4.859, 8.479, -4.665], [4.86, 5.232, -4.665], [4.861, 3.252, -4.664], [1.62, 0.003, -4.664], [1.616, 8.474, -4.67], [1.617, 5.234, -4.665], [1.619, 3.254, -4.658], [3.239, 7.846, -3.74], [3.239, 5.866, -3.74], [3.239, 2.62, -3.74], [3.239, 0.64, -3.74], [6.478, 7.846, -3.74], [6.478, 5.866, -3.74], [6.478, 2.62, -3.74], [6.478, 0.64, -3.74], [6.478, 0.008, -1.87], [6.478, 8.479, -1.87], [6.478, 5.233, -1.87], [6.478, 3.253, -1.87], [3.239, 0.008, -1.87], [3.239, 8.479, -1.87], [3.239, 5.233, -1.87], [3.239, 3.253, -1.87], [4.858, 7.846, -0.935], [4.858, 5.866, -0.935], [4.858, 2.62, -0.935], [4.858, 0.64, -0.935], [1.619, 7.846, -0.935], [1.619, 5.866, -0.935], [1.619, 2.62, -0.935], [1.619, 0.64, -0.935], [1.619, 0.008, 0.935], [1.619, 8.479, 0.935], [1.619, 5.233, 0.935], [1.619, 3.253, 0.935], [4.858, 0.008, 0.935], [4.858, 8.479, 0.935], [4.858, 5.233, 0.935], [4.858, 3.253, 0.935], [6.478, 7.846, 1.87], [6.478, 5.866, 1.87], [6.478, 2.62, 1.87], [6.478, 0.64, 1.87], [3.239, 7.846, 1.87], [3.239, 5.866, 1.87], [3.239, 2.62, 1.87], [3.239, 0.64, 1.87], [3.239, 0.008, 3.74], [3.239, 8.479, 3.74], [3.239, 5.233, 3.74], [3.239, 3.253, 3.74], [6.478, 0.008, 3.74], [6.478, 8.479, 3.74], [6.478, 5.233, 3.74], [6.478, 3.253, 3.74], [1.618, 7.849, 4.666], [1.619, 5.868, 4.658], [1.62, 2.618, 4.666], [1.616, 0.638, 4.668], [4.86, 7.846, 4.665], [4.86, 5.866, 4.664], [4.858, 2.625, 4.673], [4.859, 0.644, 4.663], [1.618, 5.22, 6.512], [4.854, 10.455, 6.522], [4.89, 5.229, 6.524], [1.59, 10.46, 6.534], [1.611, 8.478, 6.541], [4.872, 8.473, 6.543], [1.62, 3.24, 6.545], [4.862, 3.247, 6.555], [3.247, 5.864, 7.408], [3.228, 0.644, 7.424], [3.239, 7.838, 7.426], [0.024, 5.868, 7.464], [6.453, 0.617, 7.49], [0.005, 2.593, 7.465], [3.238, 2.619, 7.478], [0.005, 7.849, 7.483], [3.298, 5.228, 9.251], [3.204, 10.468, 9.274], [3.239, 8.485, 9.305], [0.051, 5.223, 9.332], [0.032, 3.243, 9.342], [6.414, 10.484, 9.388], [3.222, 3.258, 9.372], [0.017, 8.491, 9.386], [4.896, 5.91, 10.111], [1.595, 0.646, 10.188], [4.778, 0.738, 10.212], [4.854, 7.845, 10.218], [1.686, 5.858, 10.217], [1.648, 7.804, 10.271], [4.871, 2.721, 10.312], [1.627, 2.592, 10.361], [2.156, 4.949, 11.861], [4.099, 0.776, 12.025], [1.86, 9.676, 12.067], [6.413, 3.791, 12.337], [4.615, 5.917, 12.447], [4.29, 8.638, 12.687], [3.893, 3.281, 12.961], [1.66, 1.838, 13.105], [1.974, 7.161, 13.239], [6.144, 10.479, 13.392], [1.698, 4.454, 14.433], [6.019, 7.554, 14.485], [3.753, 0.667, 14.607], [5.954, 2.492, 14.662], [1.664, 9.385, 14.736], [3.829, 5.978, 14.836], [3.768, 3.351, 15.974], [5.98, 5.012, 15.984], [5.93, 10.272, 16.144], [1.629, 1.604, 16.035], [1.59, 6.82, 16.139], [3.861, 8.484, 15.98], [1.615, 4.234, 17.452], [3.79, 0.762, 17.498], [5.964, 7.698, 17.577], [3.819, 5.972, 17.533], [5.981, 2.485, 17.496], [1.728, 9.425, 17.484], [1.679, 1.555, 19.009], [3.739, 3.345, 18.82], [3.854, 8.493, 19.057], [5.946, 10.306, 18.912], [5.953, 5.096, 18.975], [1.62, 6.844, 19.029]]}, "structure_relaxed_in_r2scan": {"lattice_angstrom": [[6.478, 0.0, 0.0], [0.0, 10.451, 0.0], [-2.149, -4.363, 34.947]], "species": ["Cu", "Cu", "Cu", "Au", "Au", "Au", "Au", "Au", "Au", "Au", "Au", "Au", "Au", "Au", "Cu", "Cu", "Zn", "Zn", "Zn", "O", "Zn", "O", "O", "O", "O", "O", "Zn", "O", "Zn", "O", "Zn", "Zn", "Zn", "Zn", "O", "Zn", "O", "Zn", "O", "O", "O", "O", "O", "O", "Zn", "Zn", "Zn", "Zn", "Zn", "O", "Zn", "O", "Zn", "O", "Zn", "O", "Zn", "O", "Zn", "O", "Zn", "O", "Zn", "O", "Zn", "O", "Zn", "O", "Zn", "O", "Zn", "O", "Zn", "O", "Zn", "O", "Zn", "O", "Zn", "O", "Zn", "O", "Zn", "O", "Zn", "O", "Zn", "O", "Zn", "O", "Zn", "O", "Zn", "O", "Zn", "O", "Zn", "O", "Zn", "O", "Zn", "O", "Zn", "O", "Zn", "O", "Zn", "O", "Zn", "O", "Zn", "O", "Zn", "Zn", "Zn", "Zn", "O", "O", "O", "O", "O", "O", "Zn", "O", "O", "Zn", "Zn", "Zn", "Zn", "Zn", "O", "Zn", "O", "Zn", "O", "O", "O", "O", "O", "Zn", "O", "Zn", "Zn", "Zn", "Cu", "Cu", "Au", "Au", "Au", "Au", "Au", "Au", "Au", "Au", "Au", "Au", "Au", "Cu", "Cu", "Cu", "Au", "Au", "Au", "Au", "Au", "Au", "Cu", "Cu", "Cu", "Au", "Au", "Au", "Au", "Au", "Au", "Au", "Au", "Au"], "cartesian_positions_angstrom": [[3.85, 3.354, -14.796], [1.612, 6.768, -14.789], [5.927, 10.284, -14.648], [3.727, 8.458, -14.629], [6.002, 4.917, -14.488], [1.751, 1.819, -14.39], [6.121, 7.86, -13.423], [1.958, 4.572, -13.206], [1.669, 9.66, -13.134], [3.88, 0.661, -12.862], [4.295, 5.996, -12.674], [4.648, 3.299, -12.409], [6.418, 1.13, -12.335], [1.846, 7.075, -12.108], [4.09, 8.587, -12.033], [2.125, 2.356, -11.854], [1.609, 10.423, -10.395], [4.863, 0.102, -10.321], [1.64, 5.195, -10.337], [1.682, 3.25, -10.198], [4.84, 5.231, -10.22], [4.771, 8.573, -10.209], [1.598, 8.488, -10.182], [4.891, 3.3, -10.076], [0.016, 5.868, -9.4], [3.207, 0.631, -9.376], [6.416, 7.864, -9.412], [0.02, 0.619, -9.34], [0.049, 2.599, -9.331], [3.221, 5.858, -9.309], [3.198, 7.841, -9.283], [3.286, 2.603, -9.253], [0.005, 5.231, -7.507], [3.231, 10.446, -7.493], [6.452, 8.447, -7.49], [0.0, 10.42, -7.477], [0.025, 3.252, -7.452], [3.231, 5.216, -7.443], [3.227, 8.475, -7.42], [3.243, 3.242, -7.399], [4.857, 0.63, -6.556], [1.614, 0.621, -6.543], [4.868, 5.852, -6.548], [1.606, 5.861, -6.541], [1.589, 7.841, -6.542], [4.889, 2.612, -6.528], [4.854, 7.834, -6.53], [1.616, 2.6, -6.511], [4.857, 0.008, -4.681], [4.859, 8.478, -4.664], [4.861, 5.231, -4.675], [4.861, 3.251, -4.661], [1.62, 0.001, -4.672], [1.616, 8.473, -4.668], [1.617, 5.234, -4.673], [1.619, 3.254, -4.653], [3.239, 7.846, -3.74], [3.239, 5.866, -3.74], [3.239, 2.62, -3.74], [3.239, 0.64, -3.74], [6.478, 7.846, -3.74], [6.478, 5.866, -3.74], [6.478, 2.62, -3.74], [6.478, 0.64, -3.74], [6.478, 0.008, -1.87], [6.478, 8.479, -1.87], [6.478, 5.233, -1.87], [6.478, 3.253, -1.87], [3.239, 0.008, -1.87], [3.239, 8.479, -1.87], [3.239, 5.233, -1.87], [3.239, 3.253, -1.87], [4.858, 7.846, -0.935], [4.858, 5.866, -0.935], [4.858, 2.62, -0.935], [4.858, 0.64, -0.935], [1.619, 7.846, -0.935], [1.619, 5.866, -0.935], [1.619, 2.62, -0.935], [1.619, 0.64, -0.935], [1.619, 0.008, 0.935], [1.619, 8.479, 0.935], [1.619, 5.233, 0.935], [1.619, 3.253, 0.935], [4.858, 0.008, 0.935], [4.858, 8.479, 0.935], [4.858, 5.233, 0.935], [4.858, 3.253, 0.935], [6.478, 7.846, 1.87], [6.478, 5.866, 1.87], [6.478, 2.62, 1.87], [6.478, 0.64, 1.87], [3.239, 7.846, 1.87], [3.239, 5.866, 1.87], [3.239, 2.62, 1.87], [3.239, 0.64, 1.87], [3.239, 0.008, 3.74], [3.239, 8.479, 3.74], [3.239, 5.233, 3.74], [3.239, 3.253, 3.74], [6.478, 0.008, 3.74], [6.478, 8.479, 3.74], [6.478, 5.233, 3.74], [6.478, 3.253, 3.74], [1.617, 7.849, 4.675], [1.619, 5.869, 4.654], [1.62, 2.617, 4.675], [1.616, 0.638, 4.667], [4.861, 7.846, 4.676], [4.861, 5.866, 4.662], [4.857, 2.624, 4.683], [4.859, 0.643, 4.662], [1.618, 5.224, 6.517], [4.856, 10.458, 6.531], [4.891, 5.235, 6.532], [1.591, 10.466, 6.544], [1.609, 8.484, 6.541], [4.872, 8.476, 6.547], [1.616, 3.245, 6.546], [4.858, 3.253, 6.556], [3.246, 5.87, 7.403], [3.23, 0.652, 7.42], [3.235, 7.844, 7.444], [0.026, 5.88, 7.458], [6.454, 0.624, 7.489], [0.001, 2.597, 7.481], [3.234, 2.624, 7.498], [0.007, 7.858, 7.508], [3.292, 5.245, 9.26], [3.203, 10.484, 9.288], [3.226, 8.5, 9.308], [0.048, 5.24, 9.345], [0.019, 3.26, 9.341], [6.42, 10.507, 9.416], [3.21, 3.273, 9.378], [0.02, 8.51, 9.399], [4.892, 5.946, 10.091], [1.603, 0.687, 10.176], [4.776, 0.772, 10.21], [4.845, 7.874, 10.222], [1.686, 5.896, 10.203], [1.645, 7.84, 10.324], [4.864, 2.753, 10.336], [1.608, 2.617, 10.389], [2.127, 4.981, 11.856], [4.11, 0.78, 12.037], [1.875, 9.717, 12.116], [6.413, 3.785, 12.342], [4.616, 5.928, 12.438], [4.315, 8.634, 12.677], [3.884, 3.299, 12.898], [1.668, 1.856, 13.141], [1.979, 7.193, 13.218], [6.144, 10.484, 13.408], [1.724, 4.486, 14.404], [6.027, 7.51, 14.476], [3.768, 0.656, 14.632], [5.94, 2.468, 14.668], [1.674, 9.387, 14.761], [3.846, 5.985, 14.843], [3.771, 3.354, 15.925], [6.001, 4.982, 15.964], [5.942, 10.236, 16.145], [1.632, 1.578, 16.01], [1.598, 6.82, 16.112], [3.884, 8.464, 15.987], [1.63, 4.201, 17.389], [3.806, 0.722, 17.496], [5.971, 7.672, 17.579], [3.814, 5.957, 17.523], [5.985, 2.464, 17.452], [1.752, 9.404, 17.465], [1.687, 1.5, 18.958], [3.732, 3.311, 18.767], [3.864, 8.433, 19.064], [5.958, 10.27, 18.91], [5.952, 5.072, 18.929], [1.621, 6.803, 19.01]]}}], "run_times": ["structure search with the learned potential PET-MAD (178 atoms): 929 s on 16 vCPUs (AMD EPYC).", "r²SCAN relaxation in our DFT code (178 atoms): 141 s on 16 vCPUs (AMD EPYC).", "r²SCAN single point in our DFT code (178 atoms): 1,485 s on 16 vCPUs (AMD EPYC)."]}